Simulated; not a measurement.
{"material": "La3Ga", "space_group": "Pm-3m (221)", "method": "Plane-wave PAW DFT in our DFT code, on a perfect, fully ordered crystal, which may really be disordered, or stable only at another pressure or temperature. The main method, r²SCAN, relaxed it at 0 K within its space group, and searched its primitive cell for a lower electronic or magnetic state. Its Fermi surface is in r²SCAN, PBEsol, LAK (the meta-GGA of Lebeda, Aschebrock and Kümmel), HSE06 and r²SCAN with spin–orbit coupling, all from that structure and any moments, with no further search. Spin–orbit coupling is left out unless it's named. The interpolated bands were cut into sheets at a row of energies, for a thermal mean at 295 K, and Chambers's formula was summed over the electrons' semiclassical orbits on them, without magnetic breakdown. Except in any section on phonons, the scattering isn't calculated. Every state is assumed to have either the same mean free path λ or the same relaxation time, whose size then cancels from the weak-field Hall coefficient. In r²SCAN with spin–orbit coupling the sheets are the program's coarser ones, since the run with the usual ones failed. The Hall tensors for assumed scattering in r²SCAN with spin–orbit coupling, at 295 K, and any bands' parts of them, come instead from further runs, in which our own code summed the weak-field limit of Chambers's formula over the sheets' triangles, with no orbits. Those sheets were cut at the usual accuracy, though in r²SCAN with spin–orbit coupling without the program's optional refinement.", "definitions": "The Hall tensor R is that of E = (R B) × J, and is negative for electrons. Its mean is a third of its trace. The Hall density is 1/|eR|, from that mean, and counts the carriers only for a single round pocket. ρλ is the resistivity times an equal path, and its mean is that of the mean conductivity. The Hall mobility is the size of the mean R over the mean resistivity, so in an anisotropic metal it mixes directions. It's left out where the anisotropy is extreme, or puts it above the mobility for every choice of axes. The ballistic conductance is per area of the named plane. x lies along a, y in the plane of a and b, and z at right angles to both.", "tests": "Our tests, as shares of a Hall tensor's largest component (or of 0.5e-10 m³/C, if that is more), for assumed scattering: in the main method, finer meshes and sheets moved about 4,000 metals' tensors at 0 K by a median 0.3%, about one in 100 by over 10%, and the worst by 56%. Our own sum over the triangles stands in for the orbits where the usual sheets failed, where ρλ differs over tenfold between directions, or where the tensors at 0 and 295 K lie very far apart. In PBEsol, VASP with BoltzTraP2 repeated 131 cells of up to 8 atoms within a median 2.5% for equal paths and 5% for equal times, though a tenth were over about 20% off, and the worst 73%. The finer settings moved the mean transverse magnetoresistance at 100 T nm by a median 0.3% of itself and up to 20%, where it's over 0.001%. HSE06's k-mesh is twice as coarse as the others', and neither it nor the phonons' meshes were tested.", "lab_check": "Our Hall coefficients missed their lab check, which was fixed beforehand for equal paths. In 15 nonmagnetic compounds at room temperature, two of them silicides and none an aluminide, the main method's differed from the measured ones by a median 59%, with one sign wrong, and 5 of 14 elements' signs were wrong too. For equal times the compounds' differed by 57%, with no sign wrong. With the phonons' own scattering they differed by 39%, with no sign wrong, in the 14 that gave a value. Most of the measurements are of films or were read off figures, and three doubtful ones were left out. Other studies of three of our worst misses, which we looked for only afterwards, differ from those used by up to tenfold and lie nearer to ours, so these figures may overstate our errors up to twofold.", "series": ["The Ga–La system: Hall coefficients"], "doubts": ["Some of these results are doubtful; see the notes after them."], "with_the_phonons'_scattering": {"method": "The linearised Boltzmann equation was solved at 295 K, at each functional's own 0 K lattice and without spin–orbit coupling, with harmonic phonons and their couplings from density-functional perturbation theory. It leaves out thermal expansion, anharmonicity, defects and all other scattering. The mean free path is ρλ over the resistivity, averaged over three axes.", "doubts": ["Some of these results are doubtful; see the notes after them."], "by_method": {"PBEsol": {"Hall_coefficient_1e-10_m3_C": -0.675, "resistivity_uohm_cm": 118.0, "mean_free_path_nm": 0.894, "Hall_mobility_cm2_V_s": 0.57, "cell_lengths_A": [4.837, 4.837, 4.837]}, "RPBE": {"Hall_coefficient_1e-10_m3_C": -1.08, "resistivity_uohm_cm": 165.0, "mean_free_path_nm": 0.7, "Hall_mobility_cm2_V_s": 0.65, "cell_lengths_A": [5.014, 5.014, 5.014]}}, "no_result": {"r²SCAN": "Its harmonic phonons have imaginary modes, of up to 5.4i meV, beside which the scattering has no converged value."}, "the_resistivity's_lab_check": "This method missed its lab check. At room temperature the main method differed from the measured phonon-limited resistivities of 10 compounds by a factor of 1.6 on average (7 too low). Studies of one compound can differ by 70%. It differed from 16 less certain values, most of which include defects' resistance, by a factor of 1.9 on average (15 too low).", "notes_on_the_results": {"doubts": ["In PBEsol and RPBE its mean free path is only a few atomic spacings, where the Boltzmann equation is unreliable.", "In PBEsol and RPBE the program warned that its phonons hadn't converged with their meshes."]}}, "Hall_coefficient_at_295_K_for_assumed_scattering_1e-10_m3_C": {"r²SCAN": {"equal_mean_free_paths": -1.51, "equal_relaxation_times": -1.05}, "PBEsol": {"equal_mean_free_paths": -1.17, "equal_relaxation_times": -0.448}, "LAK": {"equal_mean_free_paths": -1.49, "equal_relaxation_times": -1.36}, "HSE06": {"equal_mean_free_paths": -0.84, "equal_relaxation_times": -0.838}, "r²SCAN with spin–orbit coupling": {"equal_mean_free_paths": -1.52, "equal_relaxation_times": -0.96}}, "its_mean_for_equal_paths": {"sign": "All 5 methods with a value have it negative, though they share that assumption.", "range_across_methods_1e-10_m3_C": 0.68, "as_percent_of_their_mean_size": 52.0}, "from_that_mean": {"r²SCAN": {"sign": "as of electrons", "Hall_density_1e22_per_cm3": 4.14, "Hall_density_per_atom": 1.25, "Hall_mobility_for_each_nm_of_path_cm2_V_s": 1.37}, "PBEsol": {"sign": "as of electrons", "Hall_density_1e22_per_cm3": 5.33, "Hall_density_per_atom": 1.6, "Hall_mobility_for_each_nm_of_path_cm2_V_s": 1.05}, "LAK": {"sign": "as of electrons", "Hall_density_1e22_per_cm3": 4.19, "Hall_density_per_atom": 1.26, "Hall_mobility_for_each_nm_of_path_cm2_V_s": 1.31}, "HSE06": {"sign": "as of electrons", "Hall_density_1e22_per_cm3": 7.43, "Hall_density_per_atom": 2.24, "Hall_mobility_for_each_nm_of_path_cm2_V_s": 0.751}, "r²SCAN with spin–orbit coupling": {"sign": "as of electrons", "Hall_density_1e22_per_cm3": 4.12, "Hall_density_per_atom": 1.24, "Hall_mobility_for_each_nm_of_path_cm2_V_s": 1.36}}, "by_band_in_r²SCAN_for_equal_paths": {"about": "The bands near the Fermi level, upwards in energy, but for those with next to no part. Two that a screw axis sticks together on a face of the zone count as one.", "bands": [{"percent_of_the_conductivity": 1.9, "part_of_the_mean_Hall_coefficient_1e-10_m3_C": 0.266}, {"percent_of_the_conductivity": 55.9, "part_of_the_mean_Hall_coefficient_1e-10_m3_C": 0.373}, {"percent_of_the_conductivity": 42.2, "part_of_the_mean_Hall_coefficient_1e-10_m3_C": -2.15}]}, "magnetoresistance": {"about": "The rise of the resistivity in a field, in % and to no finer than 0.001, for equal paths. It depends only on the field times the path. A mean is over fields and currents along x, y and z. These values have no lab check.", "transverse_mean": {"r²SCAN": {"100 T nm": 1.7, "1000 T nm": 39.0}, "PBEsol": {"100 T nm": 1.8, "1000 T nm": 44.0}, "LAK": {"100 T nm": 1.6, "1000 T nm": 34.0}, "HSE06": {"100 T nm": 1.7, "1000 T nm": 38.0}, "r²SCAN with spin–orbit coupling": {"100 T nm": 1.5, "1000 T nm": 38.0}}, "longitudinal_mean": {"r²SCAN": {"100 T nm": 1.3, "1000 T nm": 27.0}, "PBEsol": {"100 T nm": 1.5, "1000 T nm": 35.0}, "LAK": {"100 T nm": 1.0, "1000 T nm": 18.0}, "HSE06": {"100 T nm": 1.4, "1000 T nm": 27.0}, "r²SCAN with spin–orbit coupling": {"100 T nm": 1.2, "1000 T nm": 26.0}}}, "Fermi_surface": {"r²SCAN": {"rho_lambda_1e-16_ohm_m2": 11.0, "mean_speed_1e5_m_s": 4.04, "ballistic_conductance_1e15_S_m2": {"(001)": 0.661, "(110)": 0.679, "(111)": 0.687}}, "PBEsol": {"rho_lambda_1e-16_ohm_m2": 11.2, "mean_speed_1e5_m_s": 4.02, "ballistic_conductance_1e15_S_m2": {"(001)": 0.65, "(110)": 0.67, "(111)": 0.682}}, "LAK": {"rho_lambda_1e-16_ohm_m2": 11.4, "mean_speed_1e5_m_s": 4.09, "ballistic_conductance_1e15_S_m2": {"(001)": 0.641, "(110)": 0.658, "(111)": 0.664}}, "HSE06": {"rho_lambda_1e-16_ohm_m2": 11.2, "mean_speed_1e5_m_s": 4.56, "ballistic_conductance_1e15_S_m2": {"(001)": 0.647, "(110)": 0.669, "(111)": 0.679}}, "r²SCAN with spin–orbit coupling": {"rho_lambda_1e-16_ohm_m2": 11.2, "mean_speed_1e5_m_s": 3.96, "ballistic_conductance_1e15_S_m2": {"(001)": 0.652, "(110)": 0.67, "(111)": 0.678}}}, "at_0_K": {"Hall_coefficient_1e-10_m3_C": {"r²SCAN": {"equal_mean_free_paths": -1.6, "equal_relaxation_times": -1.11}}, "largest_change_of_a_component_with_finer_meshes_and_sheets_in_r²SCAN": {"equal_mean_free_paths": {"1e-10_m3_C": 0.004, "percent_of_the_largest_component": 0.3}, "equal_relaxation_times": {"1e-10_m3_C": 0.001, "percent_of_the_largest_component": 0.1}}}, "copper_calculated_likewise": {"Hall_coefficient_at_295_K_1e-10_m3_C": {"with_the_phonons'_scattering": {"r²SCAN": -0.399, "PBEsol": -0.389, "RPBE": -0.477}, "equal_mean_free_paths": {"r²SCAN": -0.357, "PBEsol": -0.358, "LAK": -0.35, "HSE06": -0.375}, "equal_relaxation_times": {"r²SCAN": -0.452, "PBEsol": -0.453, "LAK": -0.444, "HSE06": -0.472}}, "transverse_magnetoresistance_at_100_T_nm_percent": {"r²SCAN": 0.027, "PBEsol": 0.027, "LAK": 0.027, "HSE06": 0.028}}, "structure_in_r²SCAN": {"conventional_cell": {"lengths_A": [4.9366, 4.9366, 4.9366], "angles_deg": [90.0, 90.0, 90.0]}, "primitive_vectors_A": [[4.9366, 0.0, 0.0], [0.0, 4.9366, 0.0], [0.0, 0.0, 4.9366]], "fractional_sites": [["La", 0.0, 0.5, 0.5], ["La", 0.5, 0.0, 0.5], ["La", 0.5, 0.5, 0.0], ["Ga", 0.0, 0.0, 0.0]]}, "notes_on_the_results": {"doubts": ["In HSE06 the program warned of a possible lower state, with a gap or unpaired spins, though true metals can get that warning too. None was searched for.", "Its lattice has imaginary harmonic phonons at 295 K in r²SCAN, of up to 5.4i meV. Whether the real crystal keeps this structure wasn't calculated. In r²SCAN the program warned that its phonons hadn't converged with their meshes."]}, "run_times": ["r²SCAN relaxation of the crystal, with a search for lower electronic states, in our DFT code (4 atoms): 43 s on 32 vCPUs (AMD EPYC).", "r²SCAN Fermi sheets at 295 K, with their orbits in a magnetic field, in our DFT code (4 atoms): 502 s on 16 vCPUs (Intel Xeon).", "r²SCAN Fermi sheets at 0 K, with their orbits in a magnetic field, in our DFT code, 2 runs (4 atoms): 32 to 46 s each on 16 vCPUs (Intel Xeon).", "PBEsol Fermi sheets at 295 K, with their orbits in a magnetic field, in our DFT code (4 atoms): 293 s on 16 vCPUs (Intel Xeon).", "LAK Fermi sheets at 295 K, with their orbits in a magnetic field, in our DFT code (4 atoms): 212 s on 16 vCPUs (AMD EPYC).", "HSE06 Fermi sheets at 295 K, with their orbits in a magnetic field, in our DFT code (4 atoms): 499 s on 16 vCPUs (AMD EPYC 9755).", "r²SCAN with spin–orbit coupling Fermi sheets at 295 K, with their orbits in a magnetic field, in our DFT code, in which at least one calculation stopped for want of memory: 51 s on 16 vCPUs (Intel Xeon).", "r²SCAN with spin–orbit coupling Fermi sheets at 295 K, with their orbits in a magnetic field, in our DFT code (4 atoms): 37 s on 16 vCPUs (Intel Xeon).", "r²SCAN phonons and their Hall coefficient, in our DFT code (4 atoms): 576 s on 32 vCPUs (Intel Xeon).", "PBEsol relaxation of the crystal, with a search for lower electronic states, in our DFT code (4 atoms): 20 s on 32 vCPUs (AMD EPYC).", "PBEsol phonons and their Hall coefficient, in our DFT code (4 atoms): 514 s on 32 vCPUs (Intel Xeon).", "RPBE relaxation of the crystal, with a search for lower electronic states, in our DFT code (4 atoms): 19 s on 32 vCPUs (AMD EPYC).", "RPBE phonons and their Hall coefficient, in our DFT code (4 atoms): 371 s on 32 vCPUs (AMD EPYC 9755).", "r²SCAN with spin–orbit coupling Fermi sheets at 295 K, for the sum over their triangles, in our DFT code (4 atoms): 33 s on 16 vCPUs (Intel Xeon)."]}